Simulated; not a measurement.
{"material": "amorphous Al₇₂Sr₁₆Si₁₂ oxide", "family": "silicate, aluminate and oxynitride glasses", "design": {"Al": 72, "Mg": 0, "Sr": 16, "La": 0, "Y": 0, "Sc": 0, "Ta": 0, "Ti": 0, "nitrogen": 0}, "nominal_atomic_percent": {"Al": 29.03, "Sr": 6.45, "Si": 4.84, "O": 59.68}, "method": "A learned potential (a NEP fitted to r²SCAN) cooled 16 melts of about 400 atoms from 3320 K at 7 K/ps in LAMMPS. Anions were kept from pairing in the melts, and any percentage of N in the name is of the anions. The densities and neighbours are the potential's, at 300 K, over the 16 that stayed amorphous. The mean coordination counts the anions around a cation, which lie within 2.4 Å of Al, 2.1 Å of Si and 3.3 Å of Sr. The neighbours are counted in the same way. The rest are means over small cells, which the potential quenched faster. r²SCAN in the DFT code relaxed the atoms without spin, in a cell whose volume the potential had set, and HSE06 was run on the result. A gap lies between a cell's highest filled and lowest empty levels at Γ, so tail and defect states count. The formation energy is from the elements' crystals and O₂ and N₂ molecules, with no correction. The quench is many orders of magnitude faster than any real melt's, and the glass has no hydrogen or pores, so a deposited film may be denser or lighter. This composition may crystallise or unmix when it is really melted.", "check_against_measurements": {"summary": "This method's density was compared with 56 measurements on bulk silicate, aluminate and oxynitride glasses, of which 23 were new after the potential's last refit. It was 4% low on average and 11% low at worst, in the only glass with Ta, and a change between two glasses was off by 3.7% (root mean square). Only one glass had Ti, and every one with nitrogen also had Mg, Sr, Sc, Y or La. The number density is the same quantity over the known mean mass, so it has the same errors. No deposited film was compared, and nor was any gap, formation energy or coordination number.", "properties": {"density": {"bar": "met", "least_change_taken_as_resolved": "8%"}, "number density": {"bar": "met", "least_change_taken_as_resolved": "8%"}}}, "density_g_per_cm3": {"mean": 3.109, "standard_error": 0.009}, "atoms_per_nm3": {"mean": 76.73, "standard_error": 0.222}, "mean_coordination": {"mean": 4.706, "standard_error": 0.011}, "formation_energy_ev_per_atom": {"mean": -3.151, "standard_error": 0.003}, "r2scan_gap_ev": {"mean": 4.167, "standard_error": 0.068}, "hse06_gap_ev": {"mean": 5.234, "standard_error": 0.066}, "each_glass_density_g_per_cm3": [3.086, 3.158, 3.097, 3.104, 3.09, 3.089, 3.095, 3.119, 3.113, 3.134, 3.067, 3.137, 3.11, 3.168, 3.026, 3.146], "neighbours": {"Al": {"O": {"number": 4.244, "distance_angstrom": 1.801}}, "Si": {"O": {"number": 4.0, "distance_angstrom": 1.635}}, "Sr": {"O": {"number": 7.31, "distance_angstrom": 2.715}}}, "small_cells": {"asked": 6, "relaxed": 6, "with_hse06": 6, "whose_relaxation_ended_early": 0, "with_crystalline_order": 0}, "run_times": ["a learned potential's quench at 7 K/ps in LAMMPS, 4 melts to a run, 4 runs (399 to 400 atoms): 3,048 to 3,181 s each on 4 vCPUs (AMD EPYC).", "a learned potential's quench of 6 small cells in LAMMPS (82 atoms): 274 s on 4 vCPUs (AMD EPYC).", "r²SCAN relaxation, 6 runs (77 to 82 atoms): 26 to 43 s each on 16 vCPUs (AMD EPYC, Intel Xeon).", "r²SCAN single point, 6 runs (77 to 82 atoms): 7 to 11 s each on 16 vCPUs (AMD EPYC).", "HSE06 single point, 6 runs (77 to 82 atoms): 12 to 21 s each on 16 vCPUs (AMD EPYC, Intel Xeon)."]}